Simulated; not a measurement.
{"formula": "Nb3MoSeS7", "space_group": "R3m", "property": "magnetic ground state among collinear orders", "method": {"name": "r²SCAN+rVV10", "program": "dft", "known_error": "On metals with no moment on V to Ni or in an f shell in our tests, it told rightly whether a magnet has a net moment or is an antiferromagnet in 4 of 7, gave moments to 7 of 18 that have no magnetic order, and made weak magnets' moments several times too large. Its competing phases and elements may have used any of our builds. Put on one zero, their energies agreed within 0.13 meV per atom in nine of ten, but about one magnetic run in fifty ended in another state."}, "notes": ["The moments are spins alone, and a site's is that within a sphere whose radius is about 0.4 of its atom's shortest bond.", "A label such as Nb1 counts that element's sites, in the structure's order.", "r²SCAN+rVV10 can give a metal moments that are too large, or that the real one lacks, and can choose the wrong order."], "caution": "Some of these results are doubtful; see the notes after them.", "structure": {"cell": {"a": 3.319, "c": 73.738}, "sites": [["Nb", "3a", 0, 0, 0], ["Nb", "3a", 0, 0, 0.2501], ["Nb", "3a", 0, 0, 0.5003], ["Mo", "3a", 0, 0, 0.7484], ["Se", "3a", 0, 0, 0.1044], ["S", "3a", 0, 0, 0.0616], ["S", "3a", 0, 0, 0.3121], ["S", "3a", 0, 0, 0.3546], ["S", "3a", 0, 0, 0.5622], ["S", "3a", 0, 0, 0.6047], ["S", "3a", 0, 0, 0.8124], ["S", "3a", 0, 0, 0.8548]], "relaxed_in": "r²SCAN+rVV10", "starting_structure": "a calculated one, made by putting other elements into a structure from the Materials Project or the Crystallography Open Database and relaxing it with the learned potential PET-OMat"}, "values": {"magnetic_order": "ferromagnetic", "kind_of_order_is_decided_in_this_method": false, "net_moment_μB_per_formula_unit": 2.42, "magnetisation_T": 0.12, "site_moments_μB": {"Nb1": 0.44, "Nb2": 0.44, "Nb3": 0.4}, "spin_polarisation_at_fermi_level_percent": -75, "list_of_orders": [{"order": "parallel spins", "energy_meV_per_magnetic_atom": 0}, {"order": "spins opposed in none of the Nb2–Nb3 pairs at 6.43 Å, none of the Nb1–Nb2 pairs at 6.43 Å and all of the Nb1–Nb3 pairs at 12.45 Å", "energy_meV_per_magnetic_atom": 0.0}, {"order": "spins opposed in none of the Nb2–Nb3 pairs at 6.43 Å, all of the Nb1–Nb2 pairs at 6.43 Å and all of the Nb1–Nb3 pairs at 12.45 Å", "energy_meV_per_magnetic_atom": 1.0}]}, "ground_state": {"method": "r²SCAN+rVV10", "program": "dft", "energy_above_hull_meV_per_atom": 15}, "notes_on_the_results": {"notes": ["By their coarse meshes of k-points, the list's energies can be several meV off.", "The polarisation is averaged over about 0.1 eV, and is negative since it favours the minority spin.", "The crystal's relaxation moved far from the starting structure.", "The magnetic order is undecided, since the lowest states are too close to rank with confidence. One of them has opposed spins and no net moment, and the values are for another.", "This is the lowest state found from 22 collinear starts. The list's distances and energies, per Nb, are from rougher runs with fewer k-points, on the structure relaxed from parallel spins. With the two compared states relaxed and with the full k-points, the best other state lies within 0.1 meV per Nb of it. The list leaves out further states, from +1.0 up."]}}